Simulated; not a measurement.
{"property": "capture of carriers at a defect's level", "host": "wurtzite ZnO", "formula": "ZnO", "space_group": "P6_3mc", "defect": "Mg on a site of Zn next to a vacancy of Zn", "symbol": "Mg_Zn–v_Zn", "level": "(0/-1)", "series": ["Capture at the levels of Mg_Zn–v_Zn in wurtzite ZnO", "Capture at the (0/-1) level of Mg_Zn in wurtzite ZnO, alone and with a neighbouring defect", "Capture at the (0/-1) level of v_Zn in wurtzite ZnO, alone and with a neighbouring defect"], "method": "Every value is calculated by DFT, and not measured, in our plane-wave PAW DFT code. Each is under its method's name: the screened hybrid HSE06; DD-r²SCAN, which is r²SCAN with a share of 1/ε∞ = 0.229 of unscreened exact exchange; the middle-range hybrid HISS; or plain r²SCAN, whose gap is too narrow. The cell has 140 sites, on r²SCAN's lattice, with one mean-value k-point and smooth cutoffs centred on 510 eV (HSE06 and HISS) and 540 eV (DD-r²SCAN and r²SCAN). Each charge's start came from a search of many sites, shapes and spins in r²SCAN and HSE06, on an earlier build. HSE06 relaxed those starts. To find two states that a downhill path joins, one charge's structure is then given the other charge and relaxed. Each method relaxed both states at those spins, and followed each along the line through the minima, with closed shells kept unpolarised. Lower electronic states were searched for at both minima's structures, and not at the other points. The points take a looser SCF tolerance than the default, which moved a test's energy by under 0.2 meV. Where the carrier leaves its orbital on the defect, the difference of the two curves is extended as a straight line. Levels have Kumagai and Oba's correction (Phys. Rev. B 89, 195205), and count from that method's own band edges. The ions beyond the cell are added, as a second vibration that a point charge displaces, to the relaxation energies, Huang–Rhys factors, light, barriers and cross-sections. Cross-sections follow Alkauskas, Yan and Van de Walle (Phys. Rev. B 90, 075202), on each method's anharmonic curves. All take HSE06's electron–phonon coupling with the bands within 26 meV of the edge, uncorrected for the cell's charge, and a point charge's Sommerfeld factor at HSE06's harmonic mean mass. That analysis is by our own code. There is no spin–orbit coupling, dispersion term, vibrational entropy or narrowing of the gap by vibrations.", "lab_check": {"result": "This kind missed most of the marks that were set before it was compared with measurements. Only its levels passed. The figures are HSE06's, mostly for Si, Ge and GaN, and no gate oxide or silicon nitride was checked.", "levels": "Passed in HSE06 and DD-r²SCAN, and missed in the other two. 55 of 57 were found, and missed by 0.13 eV on average (10% of the gap), and by up to 0.67. DD-r²SCAN's missed by 0.13, HISS's by 0.18 and r²SCAN's by 0.28. Differences within a host missed by 0.14 eV, which is 90% of their mean size, though those over 0.2 eV had the right sign in 93% of pairs. The only three in oxides (Ga₂O₃ and ZnO) were all about 0.4 eV too shallow (34 to 71% of their depth). HSE06's gaps of GaN and AlN are 8% too narrow, and the other hybrids' 5 to 16% too wide. Oxides' gaps may be further off.", "relaxation_energies": "Missed. 20 were too large by 0.17 eV on average (53% of the measured mean), as an offset and not a factor, and the other hybrids' were larger still. In GaN about 0.07 eV of that comes from how the measured ones are defined. Changes within a host were good to 28%, and those over 0.1 eV had the right sign in 96% of pairs. Ten phonon energies were 37% too low, largely as they leave out the ions beyond the cell.", "light": "Missed. All 16 energies were too low, by 0.45 eV on average (17%; DD-r²SCAN's missed by 12% and HISS's by 11%) and by up to 1.3 in ZnO, though changes over 0.2 eV within a host all had the right sign. Ten widths in GaN were within 11% on average, but their order was unreliable.", "cross_sections": "Missed badly. 30 of 44 got a value. The 16 that release under three times their relaxation energy were off by a median factor of 10, and by up to 10⁵. The other 14 were off by a median factor of about 6,000, and by up to 10¹⁰ or more, nearly all too low, as were all 7 at attractive centres.", "barriers": "Missed. The cross-sections' own had a value for only 11, which missed by 0.02 eV on average, or as much as their size. Of the 16 classical barriers on the curves, 8 were under 0.1 eV, and the rest were 0.12 to 2.3 eV. So a high barrier or a small cross-section here doesn't show that the real capture is slow."}, "known_error": "A random sample, of 69 levels of 25 defects, was repeated in HSE06 in a cell about twice as large, at one k-point. In gaps over 2 eV the levels moved by 0.3% of the gap on average, the relaxation energies by 1.5% of their mean and the barriers by 5% of theirs. In narrower gaps those were 1.3%, 7% and 27%, the last mostly in a few cases. Cross-sections typically moved under twofold, but at worst by over 10⁵ (in Ge). By the later, fuller set of those repeats, about one in nine distances between the minima, and one in seven Huang–Rhys factors, moved by 10% or more. Searching 26 crossings in all coordinates changed their barriers by about 20% of their mean, and lowered 5 by over 0.1 eV. In a small cell, VASP's HSE06 repeated 172 sums of the two relaxation energies to 0.3% of their mean in the wider gaps, and to 0.5% in the narrower. In one more it ended in another electronic state, and was 55% higher. A barrier that rests on an extended curve is rough. Searching 61 defects again, with three times the random moves, found a lower state at 7 of their 183 stable charges (4%).", "definitions": "Q is the mass-weighted distance along the straight line from the higher charge's minimum (x = 0) to the lower's (x = 1). A charge's relaxation energy is its energy at the other's structure above its own minimum. Its phonon energy is from the cell's curvature along Q about that minimum, and its Huang–Rhys factor counts the phonons in its relaxation. A barrier on the curves is the least classical energy at which the two states meet, with the carrier at its band's edge. Tunnelling or a crossing off the line can make a real activation energy far lower, and a repulsive centre's field adds to it. Marcus's is (released − λ)²/4λ, for the mean relaxation energy λ, where the two are within twofold. A capture is inverted if it releases more than the final charge's relaxation energy. Light's energies are vertical ones, between the level and that band's edge. They're given where they lie in the gap and both charges keep the carrier on the defect, and don't show that it glows. A width is at half height, for a Gaussian. It takes one vibration along the line for all those in the cell, and so is narrower than they would give wherever soft and stiff ones both take part. A cross-section is for direct capture by many phonons alone, into one final structure, and is the coefficient over √(3kT/m), with the density-of-states mass. It leaves out capture through excited or hydrogen-like states, other vibrations, Auger capture and light, so a real one can be far larger. The carrier is taken to be in its band, though many oxides trap holes by themselves. A host's atom between the sites, with an empty site beside it, has sometimes just swung aside by about 1 Å, with its bonds whole. A small v is a vacancy.", "notes_with_values_in_HSE06_unless_they_name_another_method": ["Some of these results are doubtful; see the notes after them."], "band_gap_eV": {"HSE06": 2.54, "DD-r²SCAN": 3.35, "HISS": 3.46, "r²SCAN": 1.26}, "level_above_valence_band_eV": {"HSE06": 0.75, "DD-r²SCAN": 1.25, "HISS": 1.26, "r²SCAN": 0.19}, "distance_between_the_minima_u½Å": {"HSE06": 2.49, "DD-r²SCAN": 2.67, "HISS": 2.76, "r²SCAN": 0.71}, "longest_move_of_an_atom_Å": {"HSE06": 0.16, "DD-r²SCAN": 0.18, "HISS": 0.19, "r²SCAN": 0.06}, "part_of_each_relaxation_energy_from_ions_beyond_the_cell_eV": 0.21, "states": [{"charge": 0, "net_spin_μB": 2, "structure_in_HSE06": "One Mg lies on a 4-fold site of Zn, with 4 O at 1.89 to 1.98 Å. A 4-fold site of Zn is empty, 3.21 Å from the Mg.", "relaxation_energy_eV": {"HSE06": 0.54, "DD-r²SCAN": 0.74, "HISS": 0.92, "r²SCAN": 0.24}, "phonon_energy_meV": {"HSE06": 24, "DD-r²SCAN": 26, "HISS": 27, "r²SCAN": 22}, "Huang_Rhys_factor": {"HSE06": 16.0, "DD-r²SCAN": 23.0, "HISS": 29.0, "r²SCAN": 4.3}}, {"charge": -1, "net_spin_μB": 1, "structure_in_HSE06": "One Mg lies on a 4-fold site of Zn, with 4 O at 1.89 to 2.01 Å. A 4-fold site of Zn is empty, 3.17 Å from the Mg.", "relaxation_energy_eV": {"HSE06": 0.74, "DD-r²SCAN": 0.97, "HISS": 1.09, "r²SCAN": 0.24}, "phonon_energy_meV": {"HSE06": 31, "DD-r²SCAN": 32, "HISS": 33, "r²SCAN": 23}, "Huang_Rhys_factor": {"HSE06": 20.0, "DD-r²SCAN": 27.0, "HISS": 30.0, "r²SCAN": 4.3}}], "electron_capture": {"reaction": "Mg_Zn–v_Zn(0) + e⁻ → Mg_Zn–v_Zn(-1)", "centre": "neutral", "energy_released_eV": {"HSE06": 1.8, "DD-r²SCAN": 2.09, "HISS": 2.2, "r²SCAN": 1.07}, "barrier_rests_on_an_extended_curve_in": "HSE06, DD-r²SCAN, HISS and r²SCAN", "barrier_on_the_curves_eV": {"HSE06": "0.3 to 0.6, by where the extension begins"}, "Marcus's_barrier_eV": {"HSE06": 0.52, "DD-r²SCAN": 0.45, "HISS": 0.35, "r²SCAN": 0.73}, "emitted_light_eV": {"HSE06": 1.06, "DD-r²SCAN": 1.12, "HISS": 1.11, "r²SCAN": 0.83}, "its_width_at_0_K_eV": {"DD-r²SCAN": 0.45, "HISS": 0.48, "r²SCAN": 0.29}, "absorbed_light_that_frees_the_carrier_eV": {"HSE06": 2.33, "DD-r²SCAN": 2.83, "HISS": 3.12}, "direct_multiphonon_cross_section_at_300_K_cm²": {"DD-r²SCAN": 2.8e-20, "HISS": 8.9e-20, "r²SCAN": 2.9e-22}, "its_range_among_the_hybrids_in_decades": 0.5, "in_HSE06": {"coupling_eV_per_u½Å": 0.0031, "coupling_taken_at": "Mg_Zn–v_Zn(-1)", "Sommerfeld_factor_at_300_K": 1.0}}, "hole_capture": {"reaction": "Mg_Zn–v_Zn(-1) + h⁺ → Mg_Zn–v_Zn(0)", "centre": "attractive", "energy_released_eV": {"HSE06": 0.75, "DD-r²SCAN": 1.25, "HISS": 1.26, "r²SCAN": 0.19}, "barrier_rests_on_an_extended_curve_in": "HSE06, DD-r²SCAN and HISS", "barrier_on_the_curves_eV": {"HSE06": 0.04, "DD-r²SCAN": 0.09, "HISS": 0.04, "r²SCAN": 0.0}, "Marcus's_barrier_eV": {"HSE06": 0.0, "DD-r²SCAN": 0.05, "HISS": 0.02, "r²SCAN": 0.0}, "emitted_light_eV": {"HSE06": 0.21, "DD-r²SCAN": 0.52, "HISS": 0.34}, "absorbed_light_that_frees_the_carrier_eV": {"HSE06": 1.49, "DD-r²SCAN": 2.22, "HISS": 2.35, "r²SCAN": 0.43}, "doubts_on_the_cross_section": "The coupling was taken at a minimum beyond the stretch over which the curves follow one orbital, so it may be another orbital's. A value over 2.5e-14 cm² passes what s-wave scattering allows at 300 K, so it only shows that the capture is very fast.", "direct_multiphonon_cross_section_at_300_K_cm²": {"HSE06": 2.8e-13, "DD-r²SCAN": 7.1e-14, "HISS": 2.1e-13, "r²SCAN": 8.3e-14}, "its_range_among_the_hybrids_in_decades": 0.6, "in_HSE06": {"coupling_eV_per_u½Å": 0.039, "coupling_taken_at": "Mg_Zn–v_Zn(0)", "Sommerfeld_factor_at_300_K": 15.0, "coefficient_at_300_K_cm³_per_s": 2.5e-06, "cross_section_cm²": {"150 K": 5e-13, "450 K": 2.1e-13}, "its_activation_energy_near_300_K_eV": -0.02}}, "agreement_between_methods": {"the_level_lies": {"in the gap's lower half": "HSE06, DD-r²SCAN, HISS and r²SCAN"}, "the_lower_barrier_on_the_curves_is": {"the hole's": "DD-r²SCAN, HISS and r²SCAN"}, "the_electron's_capture_is": {"inverted": "HSE06, DD-r²SCAN, HISS and r²SCAN"}, "the_hole's_capture_is": {"inverted": "HSE06, DD-r²SCAN and HISS", "not inverted": "r²SCAN"}, "range_of_λ_among_the_hybrids_as_percent_of_its_mean": 44}, "atoms_in_HSE06": {"orbital_that_takes_the_carrier": "By Löwdin's projections at x = 0.5 and one k-point, which can make like atoms differ, it has 62% on O7 (mostly p) and 6% on O5 (mostly p), and 4% on the half of the atoms that is furthest from the defect.", "bonds_and_near_distances_that_change_most_Å_from_0_to_-1": ["O7–Zn3 2.014 → 1.891", "O5–O1 3.443 → 3.564", "Zn1–O7 2.006 → 1.885", "O7–Zn2 2.010 → 1.892", "O1–O6 3.550 → 3.642", "O7–O6 3.666 → 3.587", "O10–Zn2 1.962 → 2.020", "O8–Zn3 1.931 → 1.983", "Zn3–O9 1.956 → 2.008"], "shortest_distances_between_a_vacancy's_neighbours_Å": ["O–O 3.44 → 3.56 (3.21 in the perfect crystal)", "O–O 3.52 → 3.51 (3.24 in the perfect crystal)", "O–O 3.53 → 3.55 (3.21 in the perfect crystal)", "O–O 3.51 → 3.57 (3.24 in the perfect crystal)", "O–O 3.55 → 3.64 (3.21 in the perfect crystal)", "O–O 3.67 → 3.59 (3.24 in the perfect crystal)"], "columns": "atom | place at x = 0, in Å from the defect's middle | move to x = 1, in Å | moments at x = 0 and 1, in μB | Bader charges likewise", "nearest_atoms": ["Mg1 | 0.00 -0.93 1.30 | 0.00 0.00 -0.05 | 0.00 0.00 | 1.73 1.73", "O1 | 0.03 0.90 0.84 | -0.01 0.03 0.11 | 0.04 0.01 | -1.39 -1.41", "O2 | -1.61 -1.88 0.69 | -0.01 0.00 -0.01 | 0.00 0.00 | -1.40 -1.40", "O3 | 1.61 -1.88 0.69 | 0.01 -0.01 -0.01 | 0.00 0.00 | -1.39 -1.40", "O4 | 0.00 -0.97 3.28 | 0.00 -0.02 -0.02 | 0.00 0.00 | -1.39 -1.39", "O5 | -1.68 1.91 -1.98 | -0.05 0.05 0.00 | 0.03 0.01 | -1.27 -1.28", "O6 | 1.83 1.99 -2.02 | 0.01 0.01 0.00 | 0.81 0.82 | -0.78 -0.78", "O7 | 0.00 -1.19 -2.02 | 0.02 0.10 0.05 | 0.81 0.01 | -0.79 -1.29", "Zn1 | 1.70 -1.91 -1.25 | -0.11 0.04 -0.05 | 0.02 0.00 | 1.32 1.30", "Zn2 | -1.72 -1.90 -1.25 | 0.12 0.07 -0.05 | 0.02 0.00 | 1.32 1.30", "O8 | -0.01 0.93 -4.58 | 0.00 -0.01 0.00 | 0.01 0.01 | -1.29 -1.30", "Zn3 | -0.01 -0.91 -4.01 | 0.00 -0.01 0.16 | 0.02 0.00 | 1.32 1.30", "O9 | 1.61 -1.86 -4.55 | 0.00 -0.01 -0.02 | 0.01 0.00 | -1.30 -1.31", "O10 | -1.62 -3.73 -1.93 | -0.02 -0.02 0.01 | 0.03 0.00 | -1.30 -1.31"]}, "curves_in_HSE06": {"columns": "x | Q in u½Å | the cell's energy in eV above its own minimum, of Mg_Zn–v_Zn(0) | of Mg_Zn–v_Zn(-1). Brackets mark a point that the curve leaves out, as one charge's electrons are changing their state there or before it, and a dash one that wasn't obtained.", "points": ["-2.44 | -6.07 | 2.585 | –", "-1.77 | -4.39 | 1.389 | –", "-1.15 | -2.86 | 0.597 | –", "-0.58 | -1.44 | 0.152 | (0.866)", "0.00 | 0.00 | 0.000 | (0.534)", "0.25 | 0.62 | 0.026 | 0.345", "0.50 | 1.24 | 0.100 | 0.163", "0.75 | 1.87 | 0.206 | 0.042", "1.00 | 2.49 | 0.328 | 0.000", "1.46 | 3.62 | (0.590) | 0.153", "1.90 | 4.72 | – | 0.615", "2.34 | 5.81 | – | 1.415", "2.78 | 6.91 | – | 2.617"]}, "host_crystal": {"primitive_cell_Å": ["3.2354 0.0000 0.0000", "-1.6177 2.8020 0.0000", "0.0000 0.0000 5.2115"], "supercell_matrix": [[2, 4, -1], [1, -3, -1], [-4, -3, -1]], "nearest_image_Å": 12.4, "means_over_directions_in_r²SCAN": {"optical_permittivity": 4.36, "static_permittivity": 9.08, "mean_longitudinal_optical_phonon_meV": 70}, "masses_of_one_band_and_valley_in_HSE06": {"electron": {"density_of_states": 0.25, "harmonic_mean": 0.25}, "hole": {"density_of_states": 1.7, "harmonic_mean": 0.7}}}, "notes_on_the_results": {"notes_with_values_in_HSE06_unless_they_name_another_method": ["In HSE06 the range of the electron's barrier includes an extension from a point at which two orbitals seem to mix, which tends to be too high.", "In HSE06 and DD-r²SCAN the carrier changes its orbital on the defect between the minima. The curves keep to one orbital, so barriers beyond that change are less sure."]}, "run_times": ["HSE06 relaxation and search for lower electronic states in our DFT code, 3 runs (139 atoms): 22 to 39 s each on one H100.", "HSE06 in our DFT code: both charges' relaxations, the points of both curves, and the searches for lower electronic states (139 atoms): 204 s on one H100.", "HSE06 relaxation of the perfect supercell, and band edges in the primitive cell, in our DFT code (140 atoms): 13 s on one H200.", "HSE06 electron–phonon couplings with the band edges in our DFT code (139 atoms): 144 s on one H100.", "DD-r²SCAN in our DFT code: both charges' relaxations, the points of both curves, and the searches for lower electronic states (139 atoms): 284 s on one H100.", "DD-r²SCAN relaxation of the perfect supercell, and band edges in the primitive cell, in our DFT code (140 atoms): 17 s on one H200.", "HISS in our DFT code: both charges' relaxations, the points of both curves, and the searches for lower electronic states (139 atoms): 255 s on one H100.", "HISS relaxation of the perfect supercell, and band edges in the primitive cell, in our DFT code (140 atoms): 26 s on one H200.", "r²SCAN in our DFT code: both charges' relaxations, the points of both curves, and the searches for lower electronic states (139 atoms): 842 s on 32 vCPUs (Intel Xeon 6975P-C).", "r²SCAN relaxation of the perfect supercell, and band edges in the primitive cell, in our DFT code (140 atoms): 12 s on 32 vCPUs (AMD EPYC)."]}